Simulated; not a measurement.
{"formula": "NaCu(SO4)2", "space_group": "C2/m", "property": "relaxed structure and formation energy", "method": {"name": "r²SCAN", "program": "dft", "known_error": "On oxides and halides in our tests, it missed measured formation enthalpies by 0.07 eV per atom and volumes by 1% on average. Its competing phases and elements may have used any of our builds. Put on one zero, their energies agreed within 0.13 meV per atom in nine of ten, but about one magnetic run in fifty ended in another state."}, "notes": ["A learned potential took the relaxation's first steps, and DFT finished it. No distortion of lower symmetry was looked for, except any that an order of spins or orbitals brings, so the crystal may be unstable against one.", "The hull is built from a list of measured and predicted phases of these elements, in the same method. Most of those were relaxed by a learned potential and then loosely by DFT, which in a few left the potential's cell as it was.", "In our tests the cohesive energies of 22 transition metals missed by 0.4 eV per atom on average, and a compound carries its elements' errors in proportion.", "A label such as O1 counts that element's sites, in the structure's order.", "Through its 6 O, Na shares edges with 2 Cu, and corners with 6 S. Through its 6 O, Cu shares edges with 2 Na, and corners with 6 S. Through its 4 O, S shares corners with 3 Na and 3 Cu.", "The formation energy is relative to bcc Na, fcc Cu, orthorhombic S₈ and O₂ molecules.", "Our list of phases has no other structure of this formula, so none was compared.", "Its gap is called direct or indirect in the zone of the magnetic cell, which is twice as large as the crystal's primitive cell and folds its bands.", "r²SCAN can choose the wrong magnetic order, or give one to a crystal that really has none."], "caution": "Some of these results are doubtful; see the notes after them.", "values": {"formation_energy_eV_per_atom": -1.385, "energy_above_hull_meV_per_atom": 27, "cohesive_energy_eV_per_atom": 4.19, "band_gap_eV": 0.69, "gap_is_direct": false, "least_direct_gap_eV": 0.75, "density_g_per_cm3": 3.26, "volume_Å3_per_atom": 11.84, "magnetic_order": "antiferromagnetic", "kind_of_order_is_decided_in_this_method": true, "net_moment_μB_per_formula_unit": 0.0, "dimensions_of_bonding": 3, "is_polar": false, "nearest_neighbours_Å": {"S–O": 1.44, "Cu–O": 1.94, "Na–O": 2.39}, "neighbours": {"Na": "6 O (2 at 2.39 and 4 at 2.47 Å) [4 more O at 3.14 Å]", "Cu": "6 O (2 at 1.94 and 4 at 2.00 Å) [CuO₆ octahedron, angles 86 to 94°]", "S": "4 O (1 at 1.44, 1 at 1.48 and 2 at 1.50 Å)", "O1": "1 S at 1.48 Å and 1 Cu at 1.94 Å (S–O–Cu 136°)", "O2": "1 S at 1.44 Å and 1 Na at 2.39 Å", "O3": "1 S at 1.50 Å, 1 Cu at 2.00 Å (S–O–Cu 131°) and 1 Na at 2.47 Å"}, "shortest_distances_of_other_pairs_Å": {"Na–Cu": 3.51}, "lowest_mixture_of_other_formulas": [{"formula": "CuSO4", "space_group": "Pnma", "share_of_atoms": 0.5, "formation_energy_eV_per_atom": -1.219, "structure_is_from": "the Materials Project"}, {"formula": "Na2S2O7", "space_group": "P-1", "share_of_atoms": 0.458, "formation_energy_eV_per_atom": -1.748, "structure_is_from": "the Materials Project"}, {"formula": "O2", "space_group": "C2/m", "share_of_atoms": 0.042, "formation_energy_eV_per_atom": -0.028, "structure_is_from": "the Materials Project"}], "energy_above_that_mixture_meV_per_atom": 27}, "structure": {"cell": {"a": 7.851, "b": 5.158, "c": 7.026, "beta": 92.77}, "sites": [["Na", "2a", 0, 0, 0], ["Cu", "2c", 0, 0, 0.5], ["S", "4i", 0.3647, 0, 0.7164], ["O", "4i", 0.246, 0, 0.5469], ["O", "4i", 0.2857, 0, 0.8977], ["O", "8j", 0.0238, 0.2644, 0.294]], "relaxed_in": "r²SCAN", "before_relaxation": {"source": "a calculated one, made by putting other elements into a structure from the Materials Project or the Crystallography Open Database and relaxing it with the learned potential PET-OMat", "space_group": "C2/m", "cell": {"a": 8.118, "b": 5.204, "c": 7.22, "beta": 91.27}, "sites": [["Na", "2a", 0, 0, 0], ["Cu", "2c", 0, 0, 0.5], ["S", "4i", 0.3561, 0, 0.7162], ["O", "4i", 0.2423, 0, 0.5528], ["O", "4i", 0.2769, 0, 0.8953], ["O", "8j", 0.035, 0.2648, 0.2937]]}}, "notes_on_the_results": {"notes": ["Without a U, the gap in r²SCAN of a compound with moments on an open d shell can be several times too narrow."]}, "run_times": {"relaxation_and_ground_state": ["The learned potential PET-MAD, first guess at the structure, which DFT may not use (12 atoms): 21 s on 4 vCPUs (AMD EPYC).", "r²SCAN single point, 7 runs (12 atoms): from 7 s (96 k-points, light settings) to 14 s (75 k-points, spin-polarised) on 4 vCPUs, summing to 64 s.", "r²SCAN single point, 8 runs (spin-polarised): from 6 s (24 atoms, 48 k-points, light settings) to 34 s (24 atoms, 160 k-points) on 16 vCPUs (Intel Xeon), summing to 1.7 min.", "r²SCAN relaxation, 2 runs (spin-polarised): 13 s (12 atoms, 147 k-points, 8 steps) and 19 s (24 atoms, 72 k-points, 5 steps) on 16 vCPUs (Intel Xeon).", "r²SCAN single point with band energies, 2 runs (24 atoms, 160 k-points, spin-polarised): 25 s (bands at 29 k-points) and 67 s (bands at 221 k-points) on 16 vCPUs (AMD EPYC).", "Together these used 66 vCPU-minutes."]}}